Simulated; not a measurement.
{"formula": "Rb2Pt3PuO12", "space_group": "R-3m", "property": "a calculation that gave no result", "of": {"calculation": "the spins' linear response", "settings": {"transition": "Curie", "functional": "r2SCAN"}}, "method": {"name": "the spins' linear response, for the crystal as relaxed in r²SCAN", "program": "dft"}, "notes": ["The remaining notes are on the crystal's structure and ground state.", "A partly filled 5f shell has several states in r²SCAN, and a calculation can end in one that is up to 0.1 eV per atom above the lowest, with another gap and another ranking of the magnetic orders.", "r²SCAN puts the filled 5f levels of plutonium too high and the empty ones too low, which can close a gap, and then makes its magnetic order unreliable.", "Without a U, r²SCAN can turn an insulating oxide or halide with moments into a metal.", "r²SCAN can give a metal moments that are too large, or that the real one lacks, and can choose the wrong order."], "caution": "The crystal's structure or ground state is in some doubt; see the notes after the results.", "structure": {"cell": {"a": 7.128, "c": 18.441}, "sites": [["Rb", "6c", 0, 0, 0.3807], ["Pt", "9d", 0.5, 0, 0.5], ["Pu", "3a", 0, 0, 0], ["O", "18h", 0.1325, 0.8675, 0.9381], ["O", "18h", 0.1364, 0.8636, 0.1911]], "relaxed_in": "r²SCAN", "starting_structure": "a calculated one from the Alexandria database"}, "ground_state": {"method": "r²SCAN", "program": "dft", "energy_above_hull_meV_per_atom": 61, "magnetic_order": "ferromagnetic", "kind_of_order_is_decided_in_this_method": false}, "notes_on_the_results": {"notes": ["The calculation in r²SCAN gave no ordering temperature. The order doesn't hold on the finer mesh, since some of its spins turn over, so there are no values.", "The remaining notes are on the crystal's structure and ground state.", "The ground state's moments on plutonium are the spins alone, without the orbital moments that spin–orbit coupling brings. The real moments on plutonium, and their order, may be quite different, or they may vanish.", "The magnetic order is undecided, since the lowest states are too close to rank with confidence.", "Spin–orbit coupling takes the ground state's density of states at the Fermi level from 0.09 to 0.19 per eV per atom."]}, "run_times": {"this_calculation": ["r²SCAN single point with exchange couplings (18 atoms, 7×7×7 k-mesh, spin-polarised): 21 min on 16 vCPUs (Intel Xeon)."]}}